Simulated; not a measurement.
{"formula": "Co5ZnAl4", "space_group": "P4/mmm", "property": "relaxed structure and formation energy", "method": {"name": "r²SCAN", "program": "dft", "known_error": "On magnetic metals in our tests, it missed measured formation enthalpies by 0.08 eV per atom and volumes by 2% on average. Its competing phases and elements may have used one too. Put on one zero, their energies agreed within 0.13 meV per atom in nine of ten, but about one magnetic run in fifty ended in another state."}, "notes": ["A learned potential took the relaxation's first steps, and DFT finished it. No distortion of lower symmetry was looked for, except any that an order of spins or orbitals brings, so the crystal may be unstable against one.", "The hull is built from a list of measured and predicted phases of these elements, in the same method. Most of those were relaxed by a learned potential and then loosely by DFT, which in a few left the potential's cell as it was.", "In our tests the cohesive energies of 22 transition metals missed by 0.4 eV per atom on average, and a compound carries its elements' errors in proportion.", "The states at the Fermi level are averaged over about 0.1 eV.", "A label such as Co1 counts that element's sites, in the structure's order.", "The formation energy is relative to ferromagnetic fcc Co (lower in r²SCAN than its usual form), hcp Zn and fcc Al.", "Our list of phases has no other structure of this formula, so none was compared.", "r²SCAN puts the magnetic metals Cr, Fe and Co too low in energy beside many of their compounds, so one that has been made can seem unstable, most of all where that element is among its competing phases. In our tests, the formation energies of CoSb, Co₂P, Zr₂Co, HfCo₂, FeGe, FeSi and Cr₃Si lay about 0.1 to 0.2 eV per atom above measured ones, but those of Pt's alloys with Cr or Fe (CrPt₃, FePt, FePt₃ and Fe₃Pt) lay about as far below."], "caution": "Some of these results are doubtful; see the notes after them.", "structure": {"cell": {"a": 2.849, "c": 14.083}, "sites": [["Co", "1a", 0, 0, 0], ["Co", "2g", 0, 0, 0.1989], ["Co", "2g", 0, 0, 0.3976], ["Zn", "1d", 0.5, 0.5, 0.5], ["Al", "2h", 0.5, 0.5, 0.1001], ["Al", "2h", 0.5, 0.5, 0.3008]], "relaxed_in": "r²SCAN", "before_relaxation": {"source": "a calculated one from the Alexandria database", "space_group": "P4/mmm", "cell": {"a": 2.854, "c": 14.301}, "sites": [["Co", "1a", 0, 0, 0], ["Co", "2g", 0, 0, 0.1986], ["Co", "2g", 0, 0, 0.3962], ["Zn", "1d", 0.5, 0.5, 0.5], ["Al", "2h", 0.5, 0.5, 0.1001], ["Al", "2h", 0.5, 0.5, 0.3013]]}}, "values": {"formation_energy_eV_per_atom": -0.409, "energy_above_hull_meV_per_atom": 32, "cohesive_energy_eV_per_atom": 4.36, "band_gap_eV": 0.0, "states_at_fermi_level_per_eV_per_atom": 0.26, "unenhanced_sommerfeld_coefficient_mJ_per_K2_per_mol_of_atoms": 0.62, "density_g_per_cm3": 6.8, "volume_Å3_per_atom": 11.43, "magnetic_order": "antiferromagnetic", "kind_of_order_is_decided_in_this_method": true, "net_moment_μB_per_formula_unit": 0.0, "dimensions_of_bonding": 3, "is_polar": false, "nearest_neighbours_Å": {"Co–Al": 2.43, "Co–Zn": 2.48}, "neighbours": {"Co1": "8 Al at 2.46 Å and 6 Co (2 at 2.80 and 4 at 2.85 Å)", "Co2": "8 Al (4 at 2.45 and 4 at 2.47 Å) and 6 Co (2 at 2.80 and 4 at 2.85 Å)", "Co3": "4 Al at 2.43 Å, 4 Zn at 2.48 Å and 6 Co (1 at 2.80, 4 at 2.85 and 1 at 2.89 Å)", "Zn": "8 Co at 2.48 Å, 2 Al at 2.81 Å and 4 Zn at 2.85 Å", "Al1": "8 Co (4 at 2.45 and 4 at 2.46 Å) and 6 Al (1 at 2.82, 1 at 2.83 and 4 at 2.85 Å)", "Al2": "8 Co (4 at 2.43 and 4 at 2.47 Å), 1 Zn at 2.81 Å and 5 Al (1 at 2.83 and 4 at 2.85 Å)"}, "lowest_mixture_of_other_formulas": [{"formula": "CoAl", "space_group": "Pm-3m", "share_of_atoms": 0.8, "formation_energy_eV_per_atom": -0.537, "structure_is_from": "the Materials Project"}, {"formula": "Co2Zn3", "space_group": "P4_132", "share_of_atoms": 0.167, "formation_energy_eV_per_atom": -0.069, "structure_is_from": "our own calculations"}, {"formula": "Co", "share_of_atoms": 0.033}], "energy_above_that_mixture_meV_per_atom": 32}, "notes_on_the_results": {"notes": ["The relaxed crystal is itself among the listed phases, one from Alexandria.", "DFT often gives a metal weak moments that the real one lacks, so this one's may not be real.", "In its magnetic order, a distortion strains the crystal by up to 1.3%, which is averaged out in the structure that is given.", "Its electrons could fill whole bands, but these overlap the next by at least 1.05 eV."]}, "run_times": {"relaxation_and_ground_state": ["The learned potential PET-OMat, first guess at the structure, which DFT may not use (10 atoms): 7 s on 4 vCPUs (AMD EPYC).", "r²SCAN single point, 8 runs (10 atoms): from 9 s (392 k-points, light settings) to 36 s (784 k-points, spin-polarised) on 4 vCPUs (AMD EPYC), summing to 2.4 min.", "r²SCAN single point, 12 runs (spin-polarised): from 11 s (10 atoms, 864 k-points) to 24 s (20 atoms, 392 k-points) on 16 vCPUs (AMD EPYC), summing to 3.5 min.", "r²SCAN relaxation, 6 runs (spin-polarised): from 8 s (10 atoms, 324 k-points, 5 steps) to 40 s (20 atoms, 160 k-points, 8 steps) on 16 vCPUs (AMD EPYC), summing to 2.2 min.", "r²SCAN single point, 4 runs (20 atoms, spin-polarised, light settings): from 25 s (200 k-points) to 1.9 min (196 k-points) on 16 vCPUs (AMD EPYC), summing to 3.3 min.", "r²SCAN single point with band energies (20 atoms, 392 k-points, bands at 184 k-points, spin-polarised): 59 s on 16 vCPUs (AMD EPYC).", "Together these used 2.8 vCPU-hours."]}}